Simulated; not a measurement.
{"formula": "Mg5In", "space_group": "Cm", "property": "relaxed structure and formation energy", "method": {"name": "r²SCAN", "program": "dft", "known_error": "On alloys and other crystals with few anions or none in our tests, it missed measured formation enthalpies by 0.05 eV per atom and volumes by 1.5% on average. Its competing phases and elements may have used any of our builds. Put on one zero, their energies agreed within 0.13 meV per atom in nine of ten, but about one magnetic run in fifty ended in another state."}, "notes": ["A learned potential took the relaxation's first steps, and DFT finished it. No distortion of lower symmetry was looked for, except any that an order of spins or orbitals brings, so the crystal may be unstable against one.", "The hull is built from a list of measured and predicted phases of these elements, in the same method. Most of those were relaxed by a learned potential and then loosely by DFT, which in a few left the potential's cell as it was.", "The states at the Fermi level are averaged over about 0.1 eV.", "A label such as Mg1 counts that element's sites, in the structure's order.", "The formation energy is relative to hcp Mg and tetragonal In."], "structure": {"cell": {"a": 11.677, "b": 3.226, "c": 7.461, "beta": 105.22}, "sites": [["Mg", "2a", 0, 0, 0], ["Mg", "2a", 0.0525, 0, 0.6107], ["Mg", "2a", 0.3311, 0, 0.6665], ["Mg", "2a", 0.385, 0, 0.2743], ["Mg", "2a", 0.6631, 0, 0.3344], ["In", "2a", 0.7213, 0, 0.9445]], "relaxed_in": "r²SCAN", "before_relaxation": {"source": "a calculated one from the Alexandria database", "space_group": "Cm", "cell": {"a": 11.625, "b": 3.253, "c": 7.592, "beta": 105.56}, "sites": [["Mg", "2a", 0, 0, 0], ["Mg", "2a", 0.0528, 0, 0.6092], ["Mg", "2a", 0.3313, 0, 0.6636], ["Mg", "2a", 0.385, 0, 0.2748], ["Mg", "2a", 0.6633, 0, 0.3344], ["In", "2a", 0.7211, 0, 0.9425]]}}, "values": {"formation_energy_eV_per_atom": -0.049, "energy_above_hull_meV_per_atom": 25, "cohesive_energy_eV_per_atom": 1.87, "band_gap_eV": 0.0, "states_at_fermi_level_per_eV_per_atom": 0.36, "unenhanced_sommerfeld_coefficient_mJ_per_K2_per_mol_of_atoms": 0.86, "density_g_per_cm3": 2.89, "volume_Å3_per_atom": 22.6, "magnetic_order": "none", "dimensions_of_bonding": 3, "is_polar": true, "nearest_neighbours_Å": {"Mg–Mg": 3.12, "Mg–In": 3.14}, "neighbours": {"Mg1": "9 Mg at 3.12 to 3.23 Å and 3 In (2 at 3.16 and 1 at 3.17 Å) [anticuboctahedron]", "Mg2": "10 Mg at 3.12 to 3.23 Å and 2 In at 3.18 Å [anticuboctahedron]", "Mg3": "10 Mg at 3.15 to 3.23 Å and 2 In at 3.15 Å [anticuboctahedron]", "Mg4": "2 In at 3.14 Å and 10 Mg at 3.15 to 3.23 Å [anticuboctahedron]", "Mg5": "11 Mg at 3.15 to 3.23 Å and 1 In at 3.16 Å [anticuboctahedron]", "In": "10 Mg at 3.14 to 3.18 Å and 2 In at 3.23 Å [anticuboctahedron]"}, "lowest_mixture_of_other_formulas": [{"formula": "Mg3In", "space_group": "Pm-3m", "share_of_atoms": 0.667, "formation_energy_eV_per_atom": -0.111, "structure_is_from": "the Materials Project"}, {"formula": "Mg", "share_of_atoms": 0.333}], "energy_above_that_mixture_meV_per_atom": 25}, "notes_on_the_results": {"notes": ["Another structure of this formula, one from the Materials Project in space group P-62m, lies 7 meV per atom below the crystal. That structure has a formation energy of −0.056 eV per atom and 22.4 Å³ per atom, and is listed with 6 atoms in its primitive cell. On its own mesh of k-points, that structure's gap is zero in r²SCAN.", "No moments survive from a start with parallel spins."]}, "run_times": {"relaxation_and_ground_state": ["The learned potential PET-MAD, first guess at the structure, which DFT may not use (6 atoms): 9 s on 4 vCPUs (AMD EPYC).", "r²SCAN single point, 3 runs (6 atoms): from 13 s (270 k-points, light settings) to 24 s (270 k-points, spin-polarised, light settings) on 4 vCPUs (Intel Xeon), summing to 55 s.", "r²SCAN single point (6 atoms, 768 k-points): 14 s on 16 vCPUs (Intel Xeon).", "r²SCAN relaxation, 2 runs (6 atoms, 5 steps): 6 s (288 k-points) and 30 s (768 k-points) on 16 vCPUs.", "r²SCAN single point with band energies (6 atoms, 384 k-points, bands at 447 k-points): 13 s on 16 vCPUs (Intel Xeon).", "Together these used 21 vCPU-minutes."]}}